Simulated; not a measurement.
{"step": "C2H5* → CH3CH* + H*", "face": "CsCl-type RuSi(110)", "about": "Part of a network of reactions for the thermal atomic layer deposition of RuSi on itself. The slab was cut from the crystal at rev-vdW-DF2's lattice (a = 2.931 Å), and is 6.3 Å thick, with its lowest 50% of atoms held and Ru and Si outermost. In rev-vdW-DF2 it had the lowest surface energy of 8 endings of 5 low-index faces that aren't polar, each in its smallest cell, at chemical potentials midway between those of the film's equilibria with its two neighbouring solids. In rev-vdW-DF2's tests of this slab with Cl, CO and an adatom, a finer k-mesh than the energies' moved an energy of adsorption by up to 0.03 eV (1.5%), a wider cell (where the site was the same) by 0.02 eV (1.1%), and more held layers by 0.04 eV (2.2%), where the percentages are of those energies' mean size. The film is taken to be this form of the crystal, though it may grow in another, or be amorphous.", "method": "Plane-wave PAW DFT in our DFT code. rev-vdW-DF2 made the structures and vibrations, from starts that learned potentials proposed, and r²SCAN+rVV10, optB88-vdW and RPBE are single points on those structures. optB88-vdW is close kin to rev-vdW-DF2, so their agreement shows little, and RPBE has no dispersion, so it binds large fragments too weakly. A star marks what is adsorbed. Each fragment is alone in its cell on a clean face, where a film that grows is crowded and rough. Energies are electronic, with no zero-point energy unless they say so. The slab is Ru32Si32, with its lowest 32 atoms held, in a cell of 0.97 nm² by 22.5 Å, with a dipole correction. Its k-mesh is 2×2 shifted for structures and 3×3 for energies, which are extrapolated from a Gaussian smearing of 0.2 eV. Each energy had a search for lower electronic states. rev-vdW-DF2's also tested for a magnet, and the other methods have spin only where it found one. Wavenumbers are with the slab held still, so by the reduced mass the stretch of a bond to one of its atoms is too low, by up to about half where that atom is much the lighter. Reactants and products are each at their lowest found, and apart, from runs that aren't among those timed here. Atoms count as bonded within 1.22 times the sum of their covalent radii plus 0.1 Å, and hollows of different stacking aren't told apart.", "search": "The learned potential PET-MAD began 18 scans and 40 guesses with the bonds half made, and refined the lowest, which it also tried at 24 other places. Another learned potential climbed from 32 copies of the lowest tops. DFT tried 2 of the lowest paths, and a lower one may exist. Moves between sites and conformers are taken to be faster than the step. One calculator jumped between all these structures, which is the likely cause of any warning on its trajectory's energy.", "known_errors": ["Against 15 barriers of small molecules on Ru, Rh, Ir and NiAl, derived from measurements (three are those of functionals that match molecular beams, one of them RPBE), the mean absolute error was 0.41 eV (46% of the mean size) in rev-vdW-DF2, 0.50 (55%) in r²SCAN+rVV10, 0.35 (39%) in optB88-vdW and 0.16 (18%) in RPBE. On average rev-vdW-DF2 put the 7 from the gas 0.56 eV (77%) too low, the 5 splittings on the surface 0.29 eV (31%) too low and the 3 recombinations 0.28 eV (22%) too high. In rev-vdW-DF2, 29 differences between them of over 0.2 eV (0.87 on average) were 58% off, and 86% had the right sign. So rev-vdW-DF2 missed our pass mark (0.2 eV and 25%, with differences under 50% off and 85% right in sign). RPBE met it. Trends between faces are barely tested. No measured case had a halogen, a precursor or a large ligand, or was on Mo or a silicide.", "A random 162 steps were searched again on PET-MAD alone, about three times as hard and from another seed. In rev-vdW-DF2 its top was over 0.1 eV lower (about 14% of a typical barrier) in 24, and that much higher in 11. Only 10 of the lower ones were converged saddles that lead to the products, and those were at most 0.5 eV lower.", "As a test of the program alone, VASP made r²SCAN+rVV10 single points on the same structures for 1099 steps of smaller fragments without spin. Its barriers differed from our DFT code's by a mean 0.004 eV (0.6% of their mean size), and by at most 0.03."], "outcome": "The top is a saddle that was converged on DFT's forces, with a negative curvature along its mode. DFT relaxations from its two sides gave the structures before and after it. Those could stop at 0.05 eV/Å, so either may be a shelf and no true minimum.", "top_above_the_reactants_eV": {"rev-vdW-DF2": 0.67, "r²SCAN+rVV10": 0.62, "optB88-vdW": 0.93, "RPBE": 1.05, "range": "0.43 eV, 53% of their mean size (0.31 eV without RPBE)"}, "reaction_energy_eV": {"rev-vdW-DF2": 0.38, "r²SCAN+rVV10": 0.33, "optB88-vdW": 0.61, "RPBE": 0.78, "range": "0.45 eV, 86% of their mean size (0.28 eV without RPBE)", "signs": "agree"}, "rates": {"about": "By transition-state theory, at kT/h over the highest in free energy of the top and the two sides, with no tunnelling, diffusion or count of equivalent paths. Where two fragments meet, a constant is per site, and is to be multiplied by both coverages. The adsorbate's atoms vibrate harmonically on a rigid slab, with imaginary modes and those under 50 cm⁻¹ raised to that, which understates the entropy of what is loosely bound.", "°C": [200, 300, 400], "forward": {"rev-vdW-DF2_zero_point_change_to_the_top_eV": -0.16, "rev-vdW-DF2_prefactor_over_the_top_at_300_°C_per_s": "1.1e+12", "log10_rate_constant_per_s": {"rev-vdW-DF2": [6.5, 7.5, 8.2], "r²SCAN+rVV10": [7.0, 7.9, 8.6], "optB88-vdW": [3.7, 5.2, 6.2], "RPBE": [2.5, 4.2, 5.4], "range": [4.5, 3.7, 3.2], "range_without_RPBE": [3.3, 2.7, 2.4]}}, "backward": {"rev-vdW-DF2_zero_point_change_to_the_top_eV": 0.02, "rev-vdW-DF2_prefactor_over_the_top_at_300_°C_per_s": "3.9e+12", "log10_rate_constant_per_s": {"rev-vdW-DF2": [9.2, 9.8, 10.2], "r²SCAN+rVV10": [9.2, 9.8, 10.2], "optB88-vdW": [8.9, 9.6, 10.0], "RPBE": [9.5, 10.1, 10.5], "range": [0.6, 0.5, 0.5], "range_without_RPBE": [0.3, 0.2, 0.2]}}}, "in_rev-vdW-DF2": {"apart": {"C2H5*": "C to 1 Si", "CH3CH*": "C to 2 Ru and 1 Si; H to 1 Ru", "H*": "H to 1 Ru"}, "along_the_path": {"before": {"eV_against_the_top_on_the_structures_mesh": -0.44, "parting_C1–H2_Å": 1.13, "bonded": "C to 1 Si"}, "top": {"eV_against_the_top_on_the_structures_mesh": 0.0, "parting_C1–H2_Å": 1.62, "bonded": "C to 2 Ru and 1 Si; H to 1 Ru (×2)"}, "after": {"eV_against_the_top_on_the_structures_mesh": -0.27, "parting_C1–H2_Å": 2.41, "bonded": "C to 2 Ru and 1 Si; H to 1 Ru (×2)"}}, "at_the_top": {"bonds_to_the_slab_Å": {"C1–Si(s)": [1.9], "C1–Ru(s)": [2.24, 2.47], "H2–Ru(s)": [1.64], "H3–Ru(s)": [1.96]}, "own_bonds_Å": {"C1–H3": 1.15, "C1–C4": 1.53, "C4–H5": 1.1, "C4–H6": 1.1, "C4–H7": 1.1}, "bader_charge_e": -0.8, "bader_charges_e": {"C1": -0.83, "H2": -0.04, "H3": -0.01, "C4": 0.05, "H5": 0.01, "H6": 0.01, "H7": 0.02}, "work_function_eV": {"clean": 5.14, "with_it": 4.66}, "d_band_centre_of_the_bonded_atoms_when_clean_eV": -1.33, "largest_move_of_a_slab_atom_Å": 0.2, "wavenumbers_cm-1": "763i 111 176 248 307 371 500 507 845 967 988 1036 1350 1389 1422 1432 1938 2354 2916 2989 2992", "structure_Å": "C1 0.00 0.00 1.41; H2 -0.23 1.59 1.59; H3 -1.08 -0.33 1.65; C4 0.70 -0.10 2.77; H5 0.17 0.48 3.54; H6 0.74 -1.15 3.09; H7 1.73 0.27 2.69; Si(s) 0.95 -0.87 0.01; Ru(s) -0.16 1.69 -0.05; Ru(s) -1.82 -0.65 -0.13"}}, "run_times": ["a search for a fragment's poses with the learned potential PET-MAD (71 atoms): 113 s on 16 vCPUs (AMD EPYC).", "a search for a step's saddles with the learned potential PET-MAD (71 atoms): 478 s on 16 vCPUs (Intel Xeon).", "rev-vdW-DF2 search for a saddle and its ends in our DFT code, with the learned potential PET-MAD choosing the steps (71 atoms): 253 s on 16 vCPUs (AMD EPYC).", "rev-vdW-DF2 relaxation of a slab in our DFT code (64 atoms): 22 s on 16 vCPUs (AMD EPYC).", "rev-vdW-DF2 single point on a slab in our DFT code, with a search for lower electronic states, 3 runs (64 to 71 atoms): 13 to 137 s each on 16 vCPUs (AMD EPYC).", "r²SCAN+rVV10 single point on a slab in our DFT code, with a search for lower electronic states, 2 runs (64 to 71 atoms): 57 to 405 s each on 16 vCPUs (AMD EPYC, Intel Xeon).", "optB88-vdW single point on a slab in our DFT code, with a search for lower electronic states, 2 runs (64 to 71 atoms): 25 to 91 s each on 16 vCPUs (AMD EPYC, Intel Xeon).", "RPBE single point on a slab in our DFT code, with a search for lower electronic states, 2 runs (64 to 71 atoms): 15 to 21 s each on 16 vCPUs (AMD EPYC).", "searches for saddles and their ends with a learned potential, and not DFT (71 atoms): 17 s on one shared H100.", "rev-vdW-DF2 force constants of an adsorbate by finite differences in our DFT code, 2 runs (71 atoms): 173 to 268 s each on 16 vCPUs (AMD EPYC, Intel Xeon)."]}